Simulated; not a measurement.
{"formula": "SrVF5", "space_group": "P2_1/c", "property": "refractive index and optical absorption", "method": {"name": "r²SCAN+U by independent particles, moved to HSE06's gap, without excitons, local fields, phonons or spin–orbit coupling", "program": "dft", "known_error": "We have no test on magnets, and in our tests on 54 other crystals with direct gaps over 1.2 eV, it missed the refractive index measured below the gap by 3% on average."}, "notes": ["In a magnet one shift for all transitions is crude, and those within an ion's own shell, which colour many such crystals, are missing.", "The onsets share the error of HSE06's gap. In our tests on 44 magnetic insulators of 3d metals, HSE06 missed the measured gap, mostly an edge of absorption, by 0.7 eV on average, and was usually too wide.", "Coordinates of k are in the reciprocal axes of the conventional cell.", "The remaining notes are on the crystal's structure and ground state.", "In our tests on five chlorides and bromides, the gap in r²SCAN with a U was up to 1.5 eV too narrow. We have tested no fluoride, whose gap may be several eV too narrow.", "r²SCAN+U can choose the wrong magnetic order, or give one to a crystal that really has none."], "caution": "Some of these results are doubtful; see the notes after them.", "values": {"refractive_index_at_long_wavelengths": 1.53, "electronic_permittivity": 2.33, "refractive_index_at_589_nm": 1.54, "refractive_index_at_589_nm_by_polarisation": {"along b": 1.53, "nearly perpendicular to the ab plane": 1.54, "at 6° from a": 1.55}, "birefringence_at_long_wavelengths": 0.026, "birefringence_at_589_nm": 0.028, "abbe_number": 55, "onset_of_direct_absorption_at_1_per_μm_eV": 3.59, "onset_above_band_gap_eV": 0.0, "onset_of_direct_absorption_at_10_per_μm_eV": 3.62, "direct_absorption_at_589_nm_per_μm": 0, "efficiency_of_an_ideal_solar_cell_0.5_μm_thick_by_direct_absorption_percent": 0.6}, "structure": {"cell": {"a": 7.061, "b": 7.251, "c": 14.702, "beta": 94.73}, "sites": [["Sr", "4e", 0.001, 0.1576, 0.138], ["Sr", "4e", 0.3087, 0.1612, 0.4156], ["V", "4e", 0.1897, 0.6846, 0.1256], ["V", "4e", 0.4934, 0.6193, 0.3369], ["F", "4e", -0.0048, 0.0099, 0.6069], ["F", "4e", 0.0284, 0.6876, 0.7059], ["F", "4e", 0.0454, 0.6742, 0.5349], ["F", "4e", 0.3032, 0.5049, 0.4059], ["F", "4e", 0.3021, 0.5538, 0.2305], ["F", "4e", 0.3135, 0.1603, 0.2438], ["F", "4e", 0.3115, 0.1946, 0.0683], ["F", "4e", 0.3477, 0.5782, 0.0417], ["F", "4e", 0.3557, 0.6623, 0.8495], ["F", "4e", 0.4029, 0.6351, 0.6485]], "relaxed_in": "r²SCAN+U (U = 1 eV on V)", "starting_structure": "a measured one from the Crystallography Open Database"}, "ground_state": {"method": "r²SCAN+U", "program": "dft", "energy_above_hull_meV_per_atom": 0, "magnetic_order": "antiferromagnetic", "kind_of_order_is_decided_in_this_method": false}, "notes_on_the_results": {"notes": ["Every transition is moved up by 1.77 eV, which makes the least direct gap 3.59 eV, as in HSE06. That is also its band gap.", "The transition across r²SCAN+U's least direct gap, at the zone-boundary point k = (0.5, 0.5, 0), is weak: its Kane energy 2|p|²/m is 0.02 eV, as a mean over polarisations. Several states lie at each end, and the Kane energy is summed over those at one end. No transition at that point up to 3.0 eV higher has a mean Kane energy of 1 eV. But absorption is strong just above that gap, so the transition across the least direct gap doesn't describe the edge.", "Some polarisation reaches 1 per μm at 3.59 eV, but from 4.07 to 5.07 eV none does, and only at 6.47 eV do they all. The first polarisation lies at 35° from c and the last at 36° from a, 84° apart. In between, the strongest absorption falls back to 0.00 per μm, at 4.20 eV.", "Up to 11 eV, the mean ε₂, smoothed, has peaks of 0.16 at 6.5 eV, 0.61 at 7.7 eV and 2.4 at 10.4 eV.", "A weaker band lies below the main absorption, and the onset at 1 per μm may be either's.", "The remaining notes are on the crystal's structure and ground state.", "The magnetic order is undecided, since the lowest states are too close to rank with confidence.", "The gap depends on the order: in r²SCAN+U and on the same k-points, another state, with a net moment of 1.0 μB per formula unit, has a gap that is 0.06 eV narrower."]}, "run_times": {"this_property": ["HSE06 single point with band energies (56 atoms, 12 k-points, bands at 7 k-points, spin-polarised): 4.8 min on 32 vCPUs (AMD EPYC).", "r²SCAN+U single point with independent-particle optics, 2 runs (56 atoms, 60 k-points, spin-polarised): 9.3 min (1 k-point for the optics, 158 empty bands) and 57 min (242 empty bands) on 16 vCPUs (AMD EPYC).", "Together these used 20 vCPU-hours."]}}